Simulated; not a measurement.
{"formula": "InP", "space_group": "F-43m", "property": "the thermal expansion, the Grüneisen parameter, and the volume and bulk modulus when warm", "method": {"name": "quasi-harmonic phonons, starting from the crystal as relaxed in r²SCAN+rVV10", "program": "The DFT code; the learned potential PET-OMAD; the learned potential PET-MAD; the learned potential PET-OMat", "settings": {"functional": "r2SCAN", "axes": false}, "run_in": "r²SCAN+rVV10", "by_quantity": ["bulk modulus: r²SCAN+rVV10, Reuss's bound at 300 K", "Grüneisen parameter, linear thermal expansion: r²SCAN+rVV10, quasi-harmonic to first order, at 300 K", "heat capacity: r²SCAN+rVV10, quasi-harmonic to first order, at constant pressure, with the electrons' part, if any, at 300 K", "mean linear thermal expansion: r²SCAN+rVV10, quasi-harmonic to first order"], "in_general": "Phonons at a few wavevectors are calculated with the crystal pulled and pushed, after relaxing it in the chosen functional. Grüneisen's relation gives the expansion, at the volume of 0 K. Further anharmonicity and magnetic disorder are left out. For 50 simple crystals at 300 K, PBEsol and r²SCAN were typically 5–10% off measurement, and one time in ten a quarter off (Adachi, 2009; Corruccini and Gniewek, 1961; others). The DFT code gives the forces and stresses. Our own scripts take the compliance and the phonons by finite differences, and sum over the modes. Learned potentials, on structures that they relaxed, usually guide the choice of wavevectors and swelling.", "caveats": ["Learned potentials only chose its wavevectors and screened its stability.", "This first-order formula was chosen here over the full quasi-harmonic one because it matched measured expansions better, and this crystal may have been among those compared."]}, "caution": "Some of these results are doubtful; see the notes after them.", "values": {"mean_linear_thermal_expansion_at_300_K_by_r²SCAN+rVV10_in_10⁻⁶/K": 4.3, "mean_linear_thermal_expansion_from_300_to_1000_K_by_r²SCAN+rVV10_in_10⁻⁶/K": 5.0, "mean_Grüneisen_parameter_at_300_K_by_r²SCAN+rVV10": 0.62, "thermal_pressure_coefficient_at_300_K_by_r²SCAN+rVV10_in_MPa/K": 0.9, "Reuss_bulk_modulus_at_300_K_by_r²SCAN+rVV10_in_GPa": "69.3 (and 70.8 at 0 K without vibrations)", "heat_capacity_at_constant_pressure_at_300_K_by_r²SCAN+rVV10_in_J/(K·mol_of_atoms)": 22.6, "volume_at_300_K_with_vibrations_by_r²SCAN+rVV10_in_Å³_per_atom": "25.63 (and 25.49 without them)", "mean_linear_thermal_expansion_at_300_K_in_the_full_quasi-harmonic_approximation_by_r²SCAN+rVV10_in_10⁻⁶/K": 4.4, "share_of_the_positive_part_of_the_expansion_at_300_K_that_modes_with_a_negative_Grüneisen_parameter_cancel_by_r²SCAN+rVV10_in_%": 24}, "structure": {"cell": {"a": 5.886}, "sites": [["In", "4a", 0, 0, 0], ["P", "4c", 0.25, 0.25, 0.25]], "relaxed_in": "r²SCAN+rVV10", "starting_structure": "a measured one from the Crystallography Open Database"}, "notes_on_the_results": {"notes": ["Thermal expansion, quasi-harmonic to first order, in the DFT code with r²SCAN+rVV10. The phonons are frozen waves at 6 special wavevectors, in supercells of up to 12 atoms, with the crystal pulled and pushed by up to 0.8%. The wavevectors were chosen by the learned potentials PET-OMAD and PET-MAD, which give 3.7 and 4.7 × 10⁻⁶/K for the mean coefficient, on structures that the potentials relaxed and DFT didn't. In our tests such a set typically missed a denser one's mean coefficient by 1%, and one time in ten by 4%.", "At 300 K the mean linear coefficient is 4.3 × 10⁻⁶/K. The mean coefficient is 0.8 at 100 K, 3.4 at 200 K, 4.7 at 400 K, 4.9 at 500 K, 5.1 at 700 K, 5.2 at 1000 K and 5.2 at 1300 K, and averages 5.0 from 300 to 1000 K. The modes and the stiffness are kept as at 0 K, so a real crystal's coefficient usually rises further when hot.", "At 300 K the coefficient is the mean Grüneisen parameter, 0.62, times the heat capacity, 1.46 J/(K cm³), over three times the bulk modulus, 69.8 GPa by Reuss's bound, all at the volume that zero-point motion gives at 0 K. The first two multiply to the thermal pressure coefficient, by which the pressure rises at fixed volume: 0.90 MPa/K. The full quasi-harmonic approximation, which lets the crystal soften as it swells and here, as a simplification, takes each frequency as a straight line in the strain, gives 4.4 × 10⁻⁶/K, and in insulators tends to overshoot.", "The lower half of the modes, at 94 cm⁻¹ on average and with 89% of their kinetic energy on In, have a Grüneisen parameter of −0.01, and add 0.0 × 10⁻⁶/K to the mean coefficient. For the upper half (319 cm⁻¹, 89% on P) those are 1.36 and 4.3. In our test, a finer set of wavevectors typically moved such a parameter by under 0.1, but by up to 0.4, and a frequency by up to 6%.", "Modes with a negative Grüneisen parameter, which stiffen as the crystal swells, take 1.4 × 10⁻⁶/K from the mean coefficient, which is 24% of what the rest adds. They lie at 62 cm⁻¹ on average, with 85% of their kinetic energy on In.", "Zero-point motion changes the static crystal's volume by +0.38%, and warming to 300 K by a further +0.18%, which makes 25.63 Å³ per atom. That takes the bulk modulus from the static crystal's 70.8 GPa to 69.3. The heat capacity at 300 K is 22.5 J/(K·mol of atoms) at constant volume, and 22.6 at constant pressure.", "The calculated modes' frequencies follow, in cm⁻¹ at the volume of 0 K, with each one's Grüneisen parameter under an even pressure in brackets. At q = (1/6, 1/6, 1/6), which stands for 7.4% of the zone: 2 × 35 (−0.55), 82 (1.10), 2 × 301 (1.35), 339 (1.13). At L, which stands for 3.7% of the zone: 2 × 53 (−1.67), 165 (0.83), 2 × 307 (1.42), 333 (1.32). At q = (1/2, 1/6, 1/6), which stands for 22.2% of the zone: 59 (−0.79), 69 (−0.06), 127 (1.08), 308 (1.39), 308 (1.41), 337 (1.20). At q = (1/2, 1/2, 1/6), which stands for 22.2% of the zone: 60 (−0.97), 80 (−0.01), 147 (1.00), 307 (1.42), 309 (1.38), 340 (1.29). At q = (5/6, 1/6, 1/6), which stands for 22.2% of the zone: 67 (−1.27), 83 (−0.32), 164 (1.08), 310 (1.38), 315 (1.46), 337 (1.32). At q = (5/6, 1/2, 1/6), which stands for 22.2% of the zone: 75 (−0.44), 94 (−0.01), 154 (1.12), 304 (1.36), 317 (1.44), 343 (1.33). Here q is in the reciprocal axes of the conventional cell.", "In DFT the crystal is stable at the wavevectors that were calculated, near the volume that zero-point motion gives it, and hasn't been tested elsewhere. It is stable throughout the zone in the learned potentials PET-OMAD, PET-MAD and PET-OMat, on structures that the potentials relaxed and DFT didn't. Left out are defects, melting and other changes of phase, and any anharmonicity beyond the modes' shift with strain."], "on_the_method": {"caveats": ["The wavevectors were chosen by the learned potentials PET-OMAD and PET-MAD, which give 3.7 and 4.7 × 10⁻⁶/K for the mean coefficient, on structures that the potentials relaxed and DFT didn't. In our tests such a set typically missed a denser one's mean coefficient by 1%, and one time in ten by 4%.", "For the upper half (319 cm⁻¹, 89% on P) those are 1.36 and 4.3. In our test, a finer set of wavevectors typically moved such a parameter by under 0.1, but by up to 0.4, and a frequency by up to 6%."]}}, "run_times": {"this_calculation": ["The learned potential PET-OMAD, relaxation, and quasi-harmonic phonons in supercells (2-atom unit cell): 28 s on 4 vCPUs (AMD EPYC).", "The learned potential PET-MAD, relaxation, and quasi-harmonic phonons in supercells (2-atom unit cell): 42 s on 4 vCPUs (AMD EPYC).", "The learned potential PET-OMat, relaxation, and quasi-harmonic phonons in supercells (2-atom unit cell): 23 s on 4 vCPUs (AMD EPYC).", "r²SCAN+rVV10 single point, 10 runs: from 4 s (2 atoms, 432 k-points) to 48 s (4 atoms, 240 k-points) on 4 vCPUs (Intel Xeon), summing to 3.4 min.", "r²SCAN+rVV10 single point, 34 runs (12 atoms): from 31 s (72 k-points) to 2.1 min (96 k-points) on 16 vCPUs (Intel Xeon), summing to 29 min.", "Together these used 7.9 vCPU-hours."]}}